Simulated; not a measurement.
{"formula": "Li3V(PO4)2", "space_group": "P-1", "property": "refractive index and optical absorption", "method": {"name": "r²SCAN+U by independent particles, moved to HSE06's gap, without excitons, local fields, phonons or spin–orbit coupling", "program": "dft", "known_error": "We have no test on magnets, and in our tests on 54 other crystals with direct gaps over 1.2 eV, it missed the refractive index measured below the gap by 3% on average."}, "notes": ["In a magnet one shift for all transitions is crude, and those within an ion's own shell, which colour many such crystals, are missing.", "The onsets share the error of HSE06's gap. In our tests on seven magnetic oxides of Ti or V, HSE06's gap was 0.9 to 2.2 eV wider than the measured one.", "The remaining notes are on the crystal's structure and ground state.", "The crystal's structure is within 0.1 Å of space group C2/m.", "In our tests on oxides, the gap in r²SCAN with a U missed measured ones by 0.5 eV on average, and was about as often too wide as too narrow.", "r²SCAN+U can choose the wrong magnetic order, or give one to a crystal that really has none.", "With a U, an order of the d orbitals can distort a crystal far more than it really does."], "caution": "Some of these results are doubtful; see the notes after them.", "structure": {"cell": {"a": 4.859, "b": 4.876, "c": 6.167, "alpha": 89.98, "beta": 89.46, "gamma": 67.44}, "sites": [["Li", "1a", 0, 0, 0], ["Li", "2i", 0.329, 0.3232, 0.2278], ["V", "1b", 0, 0, 0.5], ["P", "2i", 0.3509, 0.3513, 0.7388], ["O", "2i", 0.2399, 0.6965, 0.7331], ["O", "2i", 0.2412, 0.2431, 0.533], ["O", "2i", 0.2464, 0.2449, 0.9396], ["O", "2i", 0.301, 0.7632, 0.2692]], "relaxed_in": "r²SCAN+U (U = 1 eV on V)", "starting_structure": "a calculated one from the Materials Project"}, "values": {"refractive_index_at_long_wavelengths": 1.71, "electronic_permittivity": 2.94, "refractive_index_at_589_nm": 1.73, "refractive_index_at_589_nm_by_polarisation": {"at 25° from c": 1.69, "at 56° from b": 1.73, "at 29° from a": 1.78}, "birefringence_at_long_wavelengths": 0.073, "birefringence_at_589_nm": 0.083, "abbe_number": 48, "onset_of_direct_absorption_at_1_per_μm_eV": 3.76, "onset_above_band_gap_eV": 0.32, "onset_of_direct_absorption_at_10_per_μm_eV": 5.31, "direct_absorption_at_589_nm_per_μm": 0, "efficiency_of_an_ideal_solar_cell_0.5_μm_thick_by_direct_absorption_percent": 0.3}, "ground_state": {"method": "r²SCAN+U", "program": "dft", "energy_above_hull_meV_per_atom": 18, "magnetic_order": "antiferromagnetic"}, "notes_on_the_results": {"notes": ["Every transition is moved up by 1.71 eV, which makes the least direct gap 3.45 eV, as in HSE06. That is also its band gap, to within 0.02 eV.", "The transition across r²SCAN+U's least direct gap is forbidden or nearly so: its Kane energy 2|p|²/m is under 0.01 eV. No transition at that point up to 3.0 eV higher has a mean Kane energy of 1 eV.", "Direct absorption that is under 1 per μm, but can still matter in a thick piece, begins at the least direct gap of 3.45 eV.", "Some polarisation reaches 1 per μm at 3.48 eV, but from 3.86 to 4.56 eV none does, and only at 5.31 eV do they all. The first polarisation lies at 4° from b and the last at 44° from c, 62° apart. In between, the strongest absorption falls back to 0.00 per μm, at 4.02 eV.", "Up to 10 eV, the mean ε₂, smoothed by 0.1 eV, has peaks of 0.88 at 5.8 eV, 1.7 at 7.8 eV, 2.3 at 8.8 eV and 1.7 at 9.8 eV.", "A weaker band lies below the main absorption, and the onset at 1 per μm may be either's.", "The remaining notes are on the crystal's structure and ground state.", "The crystal's relaxation began in space group C2/m with 14 atoms in the primitive cell, and didn't keep that symmetry."]}, "run_times": {"this_property": ["HSE06 single point (28 atoms, 32 k-points, spin-polarised): 73 s on 16 vCPUs (Intel Xeon 6975P-C).", "r²SCAN+U single point with independent-particle optics (28 atoms, 160 k-points, 157 bands, k·p interpolation between the k-points, spin-polarised): 2.1 min on 16 vCPUs (Intel Xeon).", "r²SCAN+U single point with independent-particle optics (28 atoms, 160 k-points, 1 k-point for the optics, 47 empty bands, spin-polarised): 70 s on 16 vCPUs (Intel Xeon).", "Together these used 71 vCPU-minutes."]}}